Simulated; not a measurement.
{"formula": "MgHfO3", "space_group": "R3c", "property": "surface energy and band edges", "of": {"face": "(0 0 0 1)", "terminations": ["Hf, with 3 O at 0.90 Å beneath it as cut", "Mg, with 3 O at 0.84 Å beneath it as cut"]}, "method": {"name": "r²SCAN on a slab", "program": "dft"}, "notes": ["The cut breaks 12.5 Hf–O (2.16 Å) and 12.5 Mg–O (2.20 Å) bonds per nm², for the two new faces together.", "The slab's two sides differ, so its energy and stress are their means, and any pair of numbers is in the order of the terminations.", "The slab is bare and stoichiometric. A learned potential (PET-OMat) chose its cut.", "The values leave out spin–orbit coupling.", "The remaining notes are on the crystal's structure and ground state.", "The gap in r²SCAN is typically 20 to 30% too narrow, by our tests."], "caution": "Some of these results are doubtful; see the notes after them.", "values": {"mean_surface_energy_J_per_m2": null, "ionisation_energy_eV": null, "electron_affinity_eV": null}, "structure": {"cell": {"a": 5.262, "c": 14.206}, "sites": [["Mg", "6a", 0, 0, 0], ["Hf", "6a", 0, 0, 0.2106], ["O", "18b", 0.0345, 0.3618, 0.2739]], "relaxed_in": "r²SCAN", "starting_structure": "a calculated one, made by putting other elements into a structure from the Materials Project or the Crystallography Open Database and relaxing it with the learned potential PET-OMat", "slab": {"atoms": 50, "thickness_A": 23.7, "surface_cell": {"a": 5.26, "b": 5.26, "gamma": 120.0}}}, "ground_state": {"method": "r²SCAN", "program": "dft", "energy_above_hull_meV_per_atom": 32, "magnetic_order": "none"}, "notes_on_the_results": {"notes": ["As cut, the slab has an electric field inside, from a polar cut or from charge that passes between its sides, and it wasn't relaxed. Another termination of this face needn't have one. Such a field tilts a slab's levels, and makes its energy depend on its thickness. So its figures are unreliable, and none is given as a value."], "on_the_method": {"known_error": "None applies, since it gives no value."}}, "run_times": {"this_property": ["The learned potential PET-OMat, first guess at the structure, which DFT may not use (10 atoms): 8 s on 4 vCPUs (Intel Xeon).", "The learned potential PET-OMat, screening and relaxations of candidate slabs, 5 runs (at most 128 atoms): from 98 s (1 face) to 4.6 min (13 faces) on 16 vCPUs, summing to 13 min.", "r²SCAN relaxation in a fixed cell, 2 runs (40 atoms, 9 k-points, cell with vacuum): 2.2 min (5 steps) and 2.2 min (6 steps) on 4 vCPUs (Intel Xeon).", "r²SCAN relaxation in a fixed cell, 2 runs (60 atoms, 9 k-points, cell with vacuum): 40 s (5 steps) and 51 s (7 steps) on 16 vCPUs (AMD EPYC).", "r²SCAN single point, 9 runs: from 9 s (10 atoms, 120 k-points) to 66 s (40 atoms, 12 k-points, cell with vacuum) on 4 vCPUs, summing to 5.9 min.", "r²SCAN single point, 14 runs: from 21 s (50 atoms, 16 k-points, cell with vacuum) to 11 min (120 atoms, 36 k-points, cell with vacuum) on 16 vCPUs (AMD EPYC), summing to 29 min.", "r²SCAN single point with band energies, 2 runs (60 atoms, 12 k-points, bands at 29 k-points, cell with vacuum): 83 s to 1.8 min each on 16 vCPUs (AMD EPYC).", "r²SCAN single point with band energies (10 atoms, 4×4×4 k-mesh, bands at 1 k-point): 8 s on 4 vCPUs (AMD EPYC).", "HSE06 single point with band energies (10 atoms, 4×4×4 k-mesh, bands at 5 k-points): 24 s on 16 vCPUs (Intel Xeon).", "HSE06 single point, 2 runs (40 atoms, 6 k-points, cell with vacuum): 7.6 to 8.6 min each on 16 vCPUs (AMD EPYC).", "Together these used 18 vCPU-hours.", "These runs were for 6 cuts of its faces together."]}}